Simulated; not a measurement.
{"formula": "In2TeS2", "space_group": "I4_1md", "property": "infrared spectrum", "method": {"name": "r²SCAN+rVV10, from the harmonic vibrations at Γ and the Born charges, with the response to a field in r²SCAN", "program": "dft", "known_error": "In our tests of r²SCAN on 200 measured infrared and Raman lines of 41 crystals, half of the frequencies were within 1.6% and nine in ten within 7%, soft ones worst, but no intensity was compared with a measurement."}, "notes": ["By symmetry, the optical modes are 5B1 + 2B2, seen in Raman spectra alone; 4A1 + 7E, seen in both Raman and infrared spectra; and 2A2, seen in neither.", "The lines are at their harmonic, transverse frequencies. Stability away from Γ wasn't calculated. Only some are described one by one, mostly the strongest. Intensities are areas, averaged over directions and for a mole of the formula as it's written. A relative one has the largest as 100, and is null where symmetry forbids the line. Brackets give the direction of the field that is absorbed. Only the main shares of the kinetic energy are given. A line with no motion named may still stretch bonds.", "The values leave out spin–orbit coupling.", "The remaining notes are on the crystal's structure and ground state.", "The gap in r²SCAN+rVV10 is typically 20 to 30% too narrow, by our tests."], "structure": {"cell": {"a": 7.529, "c": 10.933}, "sites": [["In", "8b", 0, 0.2285, 0], ["Te", "4a", 0, 0, 0.5844], ["S", "8b", 0, 0.2554, 0.2255]], "relaxed_in": "r²SCAN+rVV10", "starting_structure": "a calculated one, made by putting other elements into a structure from the Materials Project or the Crystallography Open Database and relaxing it with the learned potential PET-OMat"}, "values": {"infrared_active_lines": 11, "strongest_line_cm-1": 242, "its_intensity_km_per_mol": 621, "total_intensity_km_per_mol": 1138, "highest_polar_longitudinal_frequency_cm-1": 324, "lines": [{"frequency_cm-1": 30, "symmetry": "B2", "relative_intensity": null, "raman_active": true, "kinetic_energy": "In 83%, S 17%"}, {"frequency_cm-1": 99, "symmetry": "A1 (∥ c)", "relative_intensity": 2, "raman_active": true, "kinetic_energy": "In 60%, Te 33%"}, {"frequency_cm-1": 171, "symmetry": "E (⊥ c)", "relative_intensity": 12, "raman_active": true, "kinetic_energy": "Te 56%, In 38%"}, {"frequency_cm-1": 242, "symmetry": "E (⊥ c)", "relative_intensity": 100, "raman_active": true, "kinetic_energy": "S 82%, In 18%", "motion": "stretches In–S"}, {"frequency_cm-1": 277, "symmetry": "E (⊥ c)", "relative_intensity": 14, "raman_active": true, "kinetic_energy": "S 73%, In 27%", "motion": "stretches In–S"}, {"frequency_cm-1": 291, "symmetry": "A1 (∥ c)", "relative_intensity": 50, "raman_active": true, "kinetic_energy": "S 81%, In 19%", "motion": "stretches In–S"}, {"frequency_cm-1": 303, "symmetry": "A1 (∥ c)", "relative_intensity": 2, "raman_active": true, "kinetic_energy": "S 78%, In 22%", "motion": "stretches In–S"}, {"frequency_cm-1": 349, "symmetry": "B1", "relative_intensity": null, "raman_active": true, "kinetic_energy": "S 91%", "motion": "stretches In–S"}], "all_absorbing_lines_cm-1": [41, 43, 84, 99, 171, 177, 242, 277, 291, 303, 305], "their_relative_intensities": [0, 1, 1, 2, 12, 0, 100, 14, 50, 2, 0]}, "ground_state": {"method": "r²SCAN+rVV10", "program": "dft", "energy_above_hull_meV_per_atom": 34, "magnetic_order": "none"}, "notes_on_the_results": {"notes": ["The Born charges, as means over directions and each element's atoms, are 2.54 for In, −1.20 for Te and −1.94 for S."]}, "run_times": {"this_property": ["r²SCAN+rVV10 finite-difference Γ-point phonons with their ground state (10 atoms, 75 k-points): 2.0 min on 16 vCPUs (AMD EPYC).", "r²SCAN DFPT permittivity and Born charges with their ground state (10 atoms, 75 k-points, 144-point k-mesh for the field's response in a reduced basis): 2.1 min on 16 vCPUs (AMD EPYC).", "Together these used 66 vCPU-minutes."]}}